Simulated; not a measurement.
{"formula": "Ca2CuHfSe5", "space_group": "Cmc2_1", "property": "electric field gradients and quadrupole couplings", "method": {"name": "r²SCAN", "program": "dft", "known_error": "In our tests on 74 crystals, 83 quadrupole couplings of various elements lay typically 10% from the measured ones, and within 25% four times in five, though small ones can be far off."}, "notes": ["The gradients are for atoms at rest. Vzz is the tensor's principal value of largest size. A coupling is the size of eQVzz/h, for the isotope's tabulated quadrupole moment Q (Stone, IAEA, INDC(NDS)-0833, 2021). A site's number counts its element's sites in the structure's order.", "Spin–orbit coupling is left out, which can move the gradients at and beside Hf. In our tests it moved some heavy elements' by next to nothing, and Bi's in Bi₂Se₃ by over half."], "caution": "Some of these results are doubtful; see the notes after them.", "values": {"sites": {"Ca1": {"Vzz_1e21_V_per_m2": 2.01, "asymmetry": 0.49, "isotope": "43Ca", "quadrupole_coupling_size_MHz": 1.99, "highest_NQR_line_MHz": 0.415}, "Ca2": {"Vzz_1e21_V_per_m2": 1.86, "asymmetry": 0.22, "isotope": "43Ca", "quadrupole_coupling_size_MHz": 1.83, "highest_NQR_line_MHz": 0.391}, "Cu": {"Vzz_1e21_V_per_m2": -2.61, "asymmetry": 0.72, "Vzz_axis": "at 65° to its shortest bond (to Se)", "isotope": "63Cu", "quadrupole_coupling_size_MHz": 13.9, "highest_NQR_line_MHz": 7.5}, "Hf": {"Vzz_1e21_V_per_m2": -8.24, "asymmetry": 0.09, "isotope": "177Hf", "quadrupole_coupling_size_MHz": 671, "highest_NQR_line_MHz": 144}, "Se1": {"Vzz_1e21_V_per_m2": -13.8, "asymmetry": 0.0}, "Se2": {"Vzz_1e21_V_per_m2": -7.03, "asymmetry": 0.53}, "Se3": {"Vzz_1e21_V_per_m2": -3.77, "asymmetry": 0.98}, "Se4": {"Vzz_1e21_V_per_m2": -3.54, "asymmetry": 0.39}, "Se5": {"Vzz_1e21_V_per_m2": 15.0, "asymmetry": 0.38}}}, "structure": {"cell": {"a": 3.875, "b": 17.542, "c": 12.283}, "sites": [["Ca", "4a", 0, 0.1136, 0], ["Ca", "4a", 0, 0.119, 0.3522], ["Cu", "4a", 0, 0.4342, 0.2495], ["Hf", "4a", 0, 0.1968, 0.6626], ["Se", "4a", 0, 0.0443, 0.6446], ["Se", "4a", 0, 0.2935, 0.0122], ["Se", "4a", 0, 0.302, 0.3156], ["Se", "4a", 0, 0.3498, 0.673], ["Se", "4a", 0, 0.5006, 0.416]], "relaxed_in": "r²SCAN", "starting_structure": "a calculated one from the Alexandria database"}, "ground_state": {"method": "r²SCAN", "program": "dft", "energy_above_hull_meV_per_atom": 84, "magnetic_order": "none"}, "notes_on_the_results": {"notes": ["At Cu, a coarser mesh of k-points changes the gradient by 5%.", "By Löwdin's projections, Cu's d orbitals hold 9.66 electrons, and dxy + dx²−y² − (dxz + dyz)/2 − dz² is −0.10, with z along the axis of Vzz. These counts move charge from anions to cations, so they compare only between sites with like neighbours, and to about 0.03 electron. A positive imbalance makes Vzz more positive, but uneven p orbitals, which aren't counted, often outweigh it.", "At Ca1, Ca2, Hf, Se1, Se2, Se3, Se4 and Se5, a coarser mesh of k-points may change the gradient by up to a quarter, or by 0.04 × 10²¹ V/m² where it is small.", "Where the asymmetry is near 1, Vzz's sign and axis say little."]}, "run_times": {"this_property": ["r²SCAN single point with electric field gradients, 2 runs (18 atoms): 74 s (240 k-points) and 87 s (540 k-points) on 16 vCPUs (Intel Xeon).", "r²SCAN single point (18 atoms, 240 k-points): 81 s on 16 vCPUs (Intel Xeon).", "Together these used 65 vCPU-minutes."]}}